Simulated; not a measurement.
{"step": "Mo(NH3)P(PF3)4* → Mo(NH3)(PF3)4* + P*", "face": "β-Mo₂N(001)", "about": "Part of a network of reactions for the thermal atomic layer deposition of Mo2N on itself. The slab was cut from the crystal at rev-vdW-DF2's lattice (a = 4.244, c = 7.987 Å), and is 10.3 Å thick, with its lowest 67% of atoms held and Mo and N outermost. In rev-vdW-DF2 it had the lowest surface energy of 12 endings with the film's own formula, of 8 low-index faces that aren't polar, each in its smallest cell. In rev-vdW-DF2's tests of this slab with Cl, CO and an adatom, a finer k-mesh than the energies' moved an energy of adsorption by up to 0.03 eV (1.3%), a wider cell (where the site was the same) by 0.01 eV (0.4%), and more held layers by 0.01 eV (0.6%), where the percentages are of those energies' mean size. In rev-vdW-DF2 3.5% of the bulk crystal's phonon modes are imaginary, down to 125i cm⁻¹, so it may distort, though this slab didn't. By that functional's static energies this ending would take up more N wherever the film is stable, so a lone fragment here binds to a face that would probably be partly covered. Vibrations are taken on a rigid slab, so by the reduced mass the stretch of a bond to one of its N, other than H's, can be a quarter or more too low. The film is taken to be this form of the crystal, though it may grow in another, or be amorphous.", "method": "Plane-wave PAW DFT in our DFT code. rev-vdW-DF2 made the structures and vibrations, from starts that learned potentials proposed, and r²SCAN+rVV10, optB88-vdW and RPBE are single points on those structures. optB88-vdW is close kin to rev-vdW-DF2, so their agreement shows little, and RPBE has no dispersion, so it binds large fragments too weakly. A star marks what is adsorbed. Each fragment is alone in its cell on a clean face, where a film that grows is crowded and rough. Energies are electronic, with no zero-point energy unless they say so. The slab is Mo108N54, with its lowest 108 atoms held, in a cell of 1.62 nm² by 30 Å, with a dipole correction. Its k-mesh is 2×2 shifted for structures and 2×2 shifted for energies, which are extrapolated from a Gaussian smearing of 0.2 eV. Each energy had a search for lower electronic states. rev-vdW-DF2's also tested for a magnet, and the other methods have spin only where it found one. Wavenumbers are with the slab held still, so by the reduced mass the stretch of a bond to one of its atoms is too low, by up to about half where that atom is much the lighter. Reactants and products are each at their lowest found, and apart, from runs that aren't among those timed here. Atoms count as bonded within 1.22 times the sum of their covalent radii plus 0.1 Å, and hollows of different stacking aren't told apart.", "search": "The learned potential PET-MAD began 18 scans and 40 guesses with the bonds half made, and refined the lowest, which it also tried at 24 other places. Another learned potential climbed from 32 copies of the lowest tops. DFT tried 3 of the lowest paths, and a lower one may exist. Moves between sites and conformers are taken to be faster than the step. One calculator jumped between all these structures, which is the likely cause of any warning on its trajectory's energy.", "known_errors": ["Against 15 barriers of small molecules on Ru, Rh, Ir and NiAl, derived from measurements (three are those of functionals that match molecular beams, one of them RPBE), the mean absolute error was 0.41 eV (46% of the mean size) in rev-vdW-DF2, 0.50 (55%) in r²SCAN+rVV10, 0.35 (39%) in optB88-vdW and 0.16 (18%) in RPBE. On average rev-vdW-DF2 put the 7 from the gas 0.56 eV (77%) too low, the 5 splittings on the surface 0.29 eV (31%) too low and the 3 recombinations 0.28 eV (22%) too high. In rev-vdW-DF2, 29 differences between them of over 0.2 eV (0.87 on average) were 58% off, and 86% had the right sign. So rev-vdW-DF2 missed our pass mark (0.2 eV and 25%, with differences under 50% off and 85% right in sign). RPBE met it. Trends between faces are barely tested. No measured case had a halogen, a precursor or a large ligand, or was on Mo or a silicide.", "In all 26 whole reactions that were checked against tabulated enthalpies (of metal halides, carbonyls and RuO₄), all four methods put the way from the gaseous precursor to the film too far uphill, by a mean 1.6 to 1.9 eV a molecule (47% to 57% of the mean size). Their spread doesn't show this error, and how it's shared among the steps is unknown.", "A random 162 steps were searched again on PET-MAD alone, about three times as hard and from another seed. In rev-vdW-DF2 its top was over 0.1 eV lower (about 14% of a typical barrier) in 24, and that much higher in 11. Only 10 of the lower ones were converged saddles that lead to the products, and those were at most 0.5 eV lower.", "As a test of the program alone, VASP made r²SCAN+rVV10 single points on the same structures for 1099 steps of smaller fragments without spin. Its barriers differed from our DFT code's by a mean 0.004 eV (0.6% of their mean size), and by at most 0.03."], "outcome": "The top is a saddle that was converged on DFT's forces, with a negative curvature along its mode. DFT relaxations from its two sides gave the structures before and after it. Those could stop at 0.05 eV/Å, so either may be a shelf and no true minimum.", "top_above_the_reactants_eV": {"rev-vdW-DF2": 0.82, "r²SCAN+rVV10": 0.86, "optB88-vdW": 0.81, "RPBE": 0.89, "range": "0.08 eV, 9% of their mean size (0.05 eV without RPBE)"}, "reaction_energy_eV": {"rev-vdW-DF2": -0.12, "r²SCAN+rVV10": -0.15, "optB88-vdW": -0.14, "RPBE": 0.2, "range": "0.35 eV, 230% of their mean size (0.03 eV without RPBE)", "signs": "differ, but only by RPBE's"}, "rates": {"about": "By transition-state theory, at kT/h over the highest in free energy of the top and the two sides, with no tunnelling, diffusion or count of equivalent paths. Where two fragments meet, a constant is per site, and is to be multiplied by both coverages. The adsorbate's atoms vibrate harmonically on a rigid slab, with imaginary modes and those under 50 cm⁻¹ raised to that, which understates the entropy of what is loosely bound.", "°C": [200, 300, 400], "forward": {"rev-vdW-DF2_zero_point_change_to_the_top_eV": -0.02, "rev-vdW-DF2_prefactor_over_the_top_at_300_°C_per_s": "3.8e+12", "log10_rate_constant_per_s": {"rev-vdW-DF2": [4.0, 5.5, 6.6], "r²SCAN+rVV10": [3.5, 5.1, 6.3], "optB88-vdW": [4.1, 5.6, 6.7], "RPBE": [3.2, 4.9, 6.0], "range": [0.9, 0.7, 0.7], "range_without_RPBE": [0.6, 0.5, 0.4]}}, "backward": {"rev-vdW-DF2_zero_point_change_to_the_top_eV": 0.01, "rev-vdW-DF2_prefactor_over_the_top_at_300_°C_per_s": "4.3e+12", "log10_rate_constant_per_s": {"rev-vdW-DF2": [2.5, 4.2, 5.5], "r²SCAN+rVV10": [1.8, 3.7, 5.0], "optB88-vdW": [2.4, 4.2, 5.4], "RPBE": [5.1, 6.4, 7.3], "range": [3.3, 2.7, 2.3], "range_without_RPBE": [0.7, 0.5, 0.5]}}}, "in_rev-vdW-DF2": {"apart": {"Mo(NH3)P(PF3)4*": "F to 1 Mo (×2); P to 4 Mo", "Mo(NH3)(PF3)4*": "Mo to 2 Mo; F to 1 Mo (×3)", "P*": "P to 4 Mo"}, "along_the_path": {"before": {"eV_against_the_top_on_the_structures_mesh": -0.8, "parting_Mo1–P22_Å": 2.63, "bonded": "F to 1 Mo (×2); P to 4 Mo"}, "top": {"eV_against_the_top_on_the_structures_mesh": 0.0, "parting_Mo1–P22_Å": 3.54, "bonded": "Mo to 1 Mo; F to 1 Mo (×2); P to 4 Mo"}, "after": {"eV_against_the_top_on_the_structures_mesh": -0.45, "parting_Mo1–P22_Å": 4.76, "bonded": "Mo to 1 Mo; F to 1 Mo (×4); P to 4 Mo"}}, "at_the_top": {"bonds_to_the_slab_Å": {"Mo1–Mo(s)": [3.46], "F14–Mo(s)": [2.42], "F17–Mo(s)": [2.35], "P22–Mo(s)": [2.45, 2.5, 2.5, 2.53]}, "own_bonds_Å": {"Mo1–P3": 2.26, "F2–P3": 1.66, "P3–F4": 1.59, "P3–F5": 1.6, "Mo1–P7": 2.38, "F6–P7": 1.62, "P7–F8": 1.59, "P7–F9": 1.58, "Mo1–P11": 2.27, "F10–P11": 1.59, "P11–F12": 1.58, "P11–F13": 1.61, "Mo1–P15": 2.27, "F14–P15": 1.64, "P15–F16": 1.59, "P15–F17": 1.69, "Mo1–N18": 2.35}, "bader_charge_e": -1.35, "bader_charges_e": {"Mo1": 0.67, "F2": -0.84, "P3": 1.98, "F4": -0.79, "F5": -0.8, "F6": -0.83, "P7": 2.16, "F8": -0.8, "F9": -0.79, "F10": -0.79, "P11": 2.19, "F12": -0.79, "F13": -0.8, "F14": -0.81, "P15": 1.95, "F16": -0.79, "F17": -0.81, "N18": -1.05, "P22": -0.75}, "work_function_eV": {"clean": 4.16, "with_it": 4.75}, "d_band_centre_of_the_bonded_atoms_when_clean_eV": -0.31, "largest_move_of_a_slab_atom_Å": 0.13, "wavenumbers_cm-1": "36i 20 26 31 40 46 47 63 68 71 80 86 101 125 129 161 177 184 191 193 199 210 218 222 225 227 228 232 273 291 296 305 307 323 335 346 355 359 371 375 389 402 469 478 488 503 553 610 622 632 651 685 757 776 779 783 793 806 826 860 1208 1588 1595 3301 3390 3429", "structure_Å": "Mo1 0.00 0.00 3.09; F2 1.42 3.01 2.03; P3 1.30 1.85 3.20; F4 1.11 2.93 4.35; F5 2.89 1.72 3.37; F6 -2.67 2.28 2.40; P7 -1.91 1.36 3.50; F8 -3.21 0.73 4.17; F9 -1.73 2.55 4.52; F10 -0.44 0.79 6.37; P11 0.32 -0.13 5.32; F12 1.76 0.04 5.96; F13 -0.03 -1.53 6.04; F14 3.23 -0.86 2.06; P15 1.84 -1.29 2.83; F16 2.65 -1.93 4.04; F17 1.69 -2.80 2.08; N18 -1.18 -2.02 3.30; H19 -0.88 -2.57 4.11; H20 -1.07 -2.59 2.46; H21 -2.19 -1.85 3.39; P22 -2.92 -0.58 1.17; Mo(s) -0.84 -0.55 -0.22; Mo(s) 3.44 -0.58 -0.33; Mo(s) 1.35 -2.72 -0.24; Mo(s) -4.99 -0.57 -0.28; Mo(s) -2.97 1.49 -0.23; Mo(s) -2.94 -2.60 -0.22"}}, "notes": ["Whatever has over nine atoms other than H is in a wider cell than the rest. Each energy is taken against its own cell's clean slab."], "run_times": ["a search for a fragment's poses with the learned potential PET-MAD (184 atoms): 2,715 s on 16 vCPUs (Intel Xeon).", "a search for a step's saddles with the learned potential PET-MAD (184 atoms): 5,373 s on 16 vCPUs (AMD EPYC).", "rev-vdW-DF2 search for a saddle and its ends in our DFT code, with the learned potential PET-MAD choosing the steps, 2 runs (184 atoms): 2,288 to 6,027 s each on 16 vCPUs (AMD EPYC, Intel Xeon).", "rev-vdW-DF2 relaxation of a slab in our DFT code (162 atoms): 446 s on 16 vCPUs (Intel Xeon).", "rev-vdW-DF2 single point on a slab in our DFT code, with a search for lower electronic states, 3 runs (162 to 184 atoms): 199 to 833 s each on 16 vCPUs (AMD EPYC, Intel Xeon).", "r²SCAN+rVV10 single point on a slab in our DFT code, with a search for lower electronic states, 2 runs (162 to 184 atoms): 360 to 519 s each on 16 vCPUs (AMD EPYC, Intel Xeon).", "optB88-vdW single point on a slab in our DFT code, with a search for lower electronic states, 2 runs (162 to 184 atoms): 95 to 121 s each on 16 vCPUs (AMD EPYC).", "RPBE single point on a slab in our DFT code, with a search for lower electronic states, 2 runs (162 to 184 atoms): 98 to 101 s each on 16 vCPUs (AMD EPYC, Intel Xeon).", "searches for saddles and their ends with a learned potential, and not DFT (184 atoms): 48 s on one shared H100.", "rev-vdW-DF2 force constants of an adsorbate by finite differences in our DFT code, 4 runs (184 atoms): 1,580 to 5,462 s each on 16 vCPUs (AMD EPYC, Intel Xeon)."]}